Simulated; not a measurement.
{"formula": "Ag2InSnS4", "space_group": "Pmn2_1", "property": "surface energy and work function", "of": {"face": "(1 0 0)", "terminations": ["S, with 2 Ag at 0.12 Å beneath it as cut", "InSnS2, with S at 2.07 Å beneath it as cut"]}, "method": {"name": "r²SCAN+rVV10 on a slab", "program": "dft", "known_error": "In our r²SCAN tests, work functions were 0.2 eV too low on average and up to 0.7 (37 faces of 16 crystals), and five elements' mean surface energies within 21% of measurement; compounds' are untested."}, "notes": ["The surface stress is rough: in our test on one face of a metal, it went from 0.8 to 1.9 N/m with the mesh and the thickness.", "The cut breaks 4.4 Ag–S (2.54 Å), 2.2 In–S (2.47 Å) and 2.2 Sn–S (2.56 Å) bonds per nm², for the two new faces together.", "The slab's two sides differ, so its energy and stress are their means, and any pair of numbers is in the order of the terminations.", "The slab is bare and stoichiometric. A learned potential (PET-OMat) chose its cut and starting positions, from which r²SCAN+rVV10 relaxed it, with its middle held. A reconstruction may have been missed, and no other thickness was tried.", "The values leave out spin–orbit coupling."], "caution": "Some of these results are doubtful; see the notes after them.", "values": {"mean_surface_energy_J_per_m2": 0.34, "work_function_eV": [5.57, 4.7], "mean_tensile_surface_stress_averaged_over_directions_N_per_m": -0.3, "outer_atoms_move_out_from_slab_middle_A": [{"S": -0.56}, {"In": -0.57, "Sn": 0.11, "S": {"least": 0.01, "greatest": 0.15}}]}, "structure": {"cell": {"a": 8.763, "b": 6.887, "c": 6.528}, "sites": [["Ag", "4b", 0.2525, 0.1882, 0], ["In", "2a", 0, 0.662, 0.0014], ["Sn", "2a", 0, 0.3043, 0.5149], ["S", "2a", 0, 0.3224, 0.1294], ["S", "2a", 0, 0.6552, 0.6175], ["S", "4b", 0.236, 0.8284, 0.1103]], "relaxed_in": "r²SCAN+rVV10", "starting_structure": "a calculated one from the Alexandria database", "slab": {"atoms": 32, "thickness_A": 17.5, "surface_cell": {"a": 6.53, "b": 6.89, "gamma": 90.0}}}, "ground_state": {"method": "r²SCAN+rVV10", "program": "dft", "energy_above_hull_meV_per_atom": 124, "magnetic_order": "none"}, "notes_on_the_results": {"notes": ["Relaxing moves Ag atoms by up to 1.1 Å, so the values are of a face that has rearranged, and may no longer end as it was cut.", "Relaxed in a learned potential, the crystal itself gains a little by distorting, which may have lowered this surface energy by up to 0.02 J/m².", "The atoms of so soft a crystal can stay where the learned potential left them, with forces under the limit, so the outer atoms' moves are unsure."]}, "run_times": {"this_property": ["The learned potential PET-OMat, first guess at the structure, which DFT may not use (16 atoms): 12 s on 4 vCPUs (AMD EPYC).", "The learned potential PET-OMat, screening and relaxations of candidate slabs, 4 runs (at most 112 atoms): from 49 s (1 face) to 5.9 min (13 faces) on 16 vCPUs (Intel Xeon), summing to 8.6 min.", "r²SCAN+rVV10 relaxation in a fixed cell, 4 runs (32 atoms, cell with vacuum): from 38 s (30 k-points, 4 steps) to 86 s (36 k-points, 7 steps) on 16 vCPUs (AMD EPYC), summing to 4.2 min.", "r²SCAN+rVV10 single point, 7 runs: from 29 s (16 atoms, 630 k-points) to 1.8 min (32 atoms, 72 k-points, cell with vacuum) on 16 vCPUs, summing to 6.5 min.", "r²SCAN+rVV10 single point with band energies, 2 runs (32 atoms, 45 k-points, bands at 14 k-points, cell with vacuum): 68 s to 1.8 min each on 16 vCPUs.", "Together these used 5.9 vCPU-hours.", "These runs were for 4 cuts of its faces together."]}}